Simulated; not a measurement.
{"formula": "Ba2ZnTcO6", "space_group": "Fm-3m", "property": "band gap", "method": {"name": "HSE06, without phonons or spin–orbit coupling", "program": "dft", "known_error": "In our one test on a magnet of a 4d or 5d metal HSE06's gap was about 2 eV wider than the measured one, and in 44 magnetic insulators of 3d metals it missed by 0.7 eV on average."}, "notes": ["The least direct gap is taken within one spin.", "HSE06's band edges were sought on its k-mesh, at points where the ground state's bands lie at or near their edges, and where its own levels pointed to a narrower gap. So a place that symmetry doesn't fix is usually taken from those bands, and is only rough.", "An atomic sphere holds only a third to three quarters of a 4d or 5d ion's spin.", "Coordinates of k are in the reciprocal axes of the conventional cell.", "The remaining notes are on the crystal's structure and ground state.", "Without a U, r²SCAN can turn an insulating oxide or halide with moments into a metal.", "r²SCAN can give a metal moments that are too large, or that the real one lacks, and can choose the wrong order."], "caution": "Some of these results are doubtful; see the notes after them.", "structure": {"cell": {"a": 8.08}, "sites": [["Ba", "8c", 0.25, 0.25, 0.25], ["Zn", "4a", 0, 0, 0], ["Tc", "4b", 0.5, 0.5, 0.5], ["O", "24e", 0.2621, 0, 0]], "relaxed_in": "r²SCAN", "starting_structure": "a calculated one from the Open Quantum Materials Database"}, "values": {"band_gap_eV": 1.39, "gap_type": "indirect, but nearly direct", "valence_top_at": "near k = (0.4, 0.4, 0)", "conduction_bottom_at": "near k = (0.6, 0.2, 0.2)", "least_direct_gap_eV": 1.41, "least_direct_gap_at": "near k = (0.53, 0.27, 0.27)", "sizes_of_the_largest_moments_within_atomic_spheres_μB": {"Tc": 0.55}}, "ground_state": {"method": "r²SCAN", "program": "dft", "energy_above_hull_meV_per_atom": 0, "band_gap_eV": 0.0, "magnetic_order": "ferromagnetic"}, "notes_on_the_results": {"notes": ["At their nearest, the two edges' k-points lie 0.27 Å⁻¹ apart.", "Both edges belong to the majority spin.", "HSE06's state is the lower of two that were found with the d or f orbitals filled differently, by 32 meV per atom.", "HSE06 can hold up moments and open a false gap in a compound of a 4d or 5d metal that is really a metal, as many ruthenates and molybdates are.", "The structure was relaxed as a metal's, since r²SCAN leaves it no gap.", "The remaining notes are on the crystal's structure and ground state.", "The Tc ions lie on a symmetry axis and, by a rough count from the net moment, may have their d level partly filled. Uniform strains that split it led to no clearly lower state, but no run started from a Jahn–Teller distortion that alternates from ion to ion. So r²SCAN could have missed a gap that needs such a distortion, or an order of the orbitals or charges."]}, "run_times": {"this_property": ["HSE06 single point with band energies (10 atoms, 5×5×5 k-mesh, bands at 6 k-points, spin-polarised): 74 s on 16 vCPUs (AMD EPYC).", "PBEsol+U single point, 3 runs (10 atoms, 3×3×3 k-mesh, spin-polarised): 5 to 27 s each on 4 vCPUs, summing to 37 s.", "PBEsol+U search for the lowest filling of the orbitals (10 atoms, 3×3×3 k-mesh, spin-polarised, light settings): 36 s on 4 vCPUs (AMD EPYC).", "PBEsol+U single point (10 atoms, 3×3×3 k-mesh, spin-polarised): 4 s on 4 vCPUs (AMD EPYC).", "HSE06 single point with band energies, 2 runs (10 atoms, 5×5×5 k-mesh, spin-polarised): 23 s (bands at 14 k-points) and 83 s (bands at 6 k-points) on 16 vCPUs.", "Together these used 53 vCPU-minutes."]}}